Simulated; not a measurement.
{"formula": "Ba3Pd2Au2Ge4", "space_group": "Immm", "property": "orbital make-up of the electronic states", "method": {"name": "r²SCAN, with Löwdin's projections of the states", "program": "our DFT code", "known_error": "In our tests on 61 crystals, our DFT code and VASP agreed within 0.05 eV on a centre and 1 point on a share nine times in ten, but another choice of orbitals often changes a share by 10 to 60% of itself, and typically moves a centre by 0.1 eV, or by 0.3 for an early metal's d and 0.7 for a metal's p."}, "notes": ["Our DFT code projects the states on free atoms' orbitals, made orthogonal by Löwdin's method, and our own script averages over energy, so counts and shares are approximate.", "A shell's centre is the mean energy of the middle 80% of its filled states, over all its element's atoms, and its marks are the means around their 10% and 90% points. Its count includes its share of the bonds, so a formally empty shell has one too.", "Energies are from the Fermi level, and states are counted down to −12 eV, or −17 for Ba 5p, Ge 4s and Ge 4p. A shell may have gaps between its marks, so its centre is a mean and needn't be a level. Weight in a distant band can pull a mark far out, and the centre too.", "Densities of states are of both spins, and are converged to about 5%, except beside narrow peaks and in dips. Those at the Fermi level are averaged over about 0.1 eV, so beside a steep edge they take in its tail.", "The rest of the states lies in shells that aren't named, such as most elements' outer s, or in no orbital, as between the atoms. Most metals' empty p shells aren't projected on, so their neighbours' counts and shares take in part of that weight.", "The empty d shell of Ba is projected on for the shares, and not for the counts.", "The d shell of Ba is wide enough to take in part of the neighbours' states, so its weight at the Fermi level can be too high.", "These states are calculated without spin–orbit coupling, which would split Au 5d and Ba 5p."], "values": {"filled_shells": {"Ba 5p": {"electrons_per_atom": 6.0, "centre_eV": -13.61, "lower_mark_eV": -13.8, "upper_mark_eV": -12.8}, "Pd 4d": {"electrons_per_atom": 9.3, "centre_eV": -3.37, "lower_mark_eV": -4.7, "upper_mark_eV": -1.9}, "Au 5d": {"electrons_per_atom": 9.7, "centre_eV": -4.79, "lower_mark_eV": -5.4, "upper_mark_eV": -3.9}, "Ge 4s": {"electrons_per_atom": 1.6, "centre_eV": -8.48, "lower_mark_eV": -9.8, "upper_mark_eV": -2.9}, "Ge 4p": {"electrons_per_atom": 3.3, "centre_eV": -2.6, "lower_mark_eV": -5.9, "upper_mark_eV": -0.4}}, "states_at_the_fermi_level_per_eV_per_atom": 0.69, "mean_states_per_eV_per_atom_in_ranges_from_the_fermi_level": {"−1.5 to 0 eV": 0.53, "−0.3 to 0 eV": 0.57, "0 to 0.3 eV": 0.57, "0 to 1.5 eV": 0.47}, "shares_at_the_fermi_level_percent": {"Ge 4p": 46, "Ba 5d": 28, "Pd 4d": 11, "Au 5d": 3, "Ge 4s": 2, "the rest": 10}, "states_at_the_fermi_level_per_eV_per_atom_of_its_element": {"Ba 5d": 0.71, "Pd 4d": 0.42, "Au 5d": 0.1, "Ge 4s": 0.044, "Ge 4p": 0.87}}, "structure": {"cell": {"a": 4.579, "b": 4.699, "c": 25.398}, "sites": [["Ba", "2a", 0, 0, 0], ["Ba", "4j", 0.5, 0, 0.1492], ["Pd", "4i", 0, 0, 0.2482], ["Au", "4j", 0.5, 0, 0.3985], ["Ge", "4i", 0, 0, 0.4505], ["Ge", "4j", 0.5, 0, 0.2922]], "relaxed_in": "r²SCAN", "starting_structure": "a calculated one from the Open Quantum Materials Database"}, "ground_state": {"method": "r²SCAN", "program": "our DFT code", "energy_above_hull_meV_per_atom": 24, "magnetic_order": "none"}, "notes_on_the_results": {"notes": ["Within 1.5 eV of the Fermi level the density of states, per eV and atom and averaged over about 0.1 eV, is highest (0.78) at −1.05 eV. It stays above half of that from −1.68 to −0.73 eV, which reaches beyond those 1.5 eV. Within 1.5 eV of the Fermi level it is lowest (0.36) at −0.65 eV."]}, "run_times": {"this_property": ["Our DFT code, r²SCAN single point with density of states, 2 runs (11 atoms, 8×8×8 k-mesh, 15×15×15 k-mesh for the density of states): 62 to 78 s each on 16 vCPUs (AMD EPYC).", "Of these, the runs added for the analysis of the shells (methods run: r²SCAN) used 17 vCPU-minutes.", "Of these, the runs added for the analysis of the Fermi level (methods run: r²SCAN) used 21 vCPU-minutes.", "A calculation may also rest on runs that weren't added for it."]}}